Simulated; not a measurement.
{"formula": "La6Ru2PtCl3", "space_group": "C2/m", "property": "Bader charges", "method": {"name": "r²SCAN+rVV10, with Bader's analysis of the density", "program": "our DFT code", "known_error": "In our tests on over 100 crystals, our DFT code's and VASP's mean charges of an element differed by 0.01 e in the median, and by about 0.3 e at most, in perchlorates, where our DFT code's match a calculation with all the electrons."}, "notes": ["A Bader charge is not an oxidation state: in a salt it's usually smaller, and in an alloy it also counts how the atoms share the space.", "Our own script averages the atoms' charges, and gives any maximum of the density on a bond between two like atoms of a non-metal or metalloid to those atoms.", "Electrons between the atoms, as in an electride, count as an atom's unless the density has a maximum there.", "The values leave out spin–orbit coupling."], "values": {"mean_charges_e": {"La": 1.37, "Ru": -1.86, "Pt": -1.85, "Cl": -0.89}, "mean_basin_volumes_Å3": {"La": 24.5, "Ru": 30.2, "Pt": 33.6, "Cl": 30.7}}, "structure": {"cell": {"a": 7.135, "b": 12.363, "c": 7.924, "beta": 107.48}, "sites": [["La", "4i", 0.2762, 0, 0.7914], ["La", "8j", 0.2419, 0.1727, 0.2079], ["Ru", "4g", 0, 0.3337, 0], ["Pt", "2a", 0, 0, 0], ["Cl", "2d", 0, 0.5, 0.5], ["Cl", "4h", 0, 0.1694, 0.5]], "relaxed_in": "r²SCAN+rVV10", "starting_structure": "a calculated one from the Alexandria database"}, "ground_state": {"method": "r²SCAN+rVV10", "program": "our DFT code", "energy_above_hull_meV_per_atom": 0, "magnetic_order": "none"}, "run_times": {"this_property": ["Our DFT code, r²SCAN+rVV10 single point with Bader charges (12 atoms, 294 k-points): 25 s on 16 vCPUs (Intel Xeon)."]}}